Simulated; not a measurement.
{"formula": "BeP2", "space_group": "P4_12_12", "property": "phonon spectrum", "method": {"name": "harmonic phonons by finite displacements in r²SCAN", "program": "The DFT code for the forces and phonopy 4.13 for the interpolation, with our own scripts for the force constants and sums", "known_error": "In our tests of r²SCAN on insulators without moments, the highest optical frequency at Γ, without any longitudinal shift, was typically 1.3% from the measured one (91 crystals) and the entropy at 298 K 1.2% (62), with nine in ten within about 6 and 4%, but one soft polar mode was 30% too low."}, "notes": ["The force constants are from frozen waves at 6 distinct wavevectors, on a superlattice that is at least 9 Å across.", "The LO–TO splitting is from Born charges and ε∞ found by perturbation theory with r²SCAN.", "The optical frequencies at Γ are without the shift of the longitudinal modes.", "On a superlattice under 10 Å across the displacements may be off by 5% or more, since it has few of the long waves on which they rest.", "The sums over the modes are given whether or not the crystal survives to each temperature, and leave out anharmonicity and thermal expansion.", "An instability between the calculated wavevectors could be missed, as could a weak one to a uniform strain.", "The Debye temperature is that of a Debye spectrum with the same mean frequency, and can lie far from the usual one, which rests on the sound waves.", "The dispersion's lines are in the reciprocal axes of the conventional cell, and run from Γ up to the wave that doubles the primitive cell. A point with * is interpolated, which is least sure for the lowest branches, and can make a real mode imaginary. At ζ = 0 the longitudinal modes have their shift for that direction. On a superlattice under 10 Å across, a low mode with * can be off by half or more, as one was in our test of HfVGe.", "The remaining notes are on the crystal's structure and ground state.", "The gap in r²SCAN is typically 20 to 30% too narrow, by our tests."], "structure": {"cell": {"a": 4.798, "c": 17.114}, "sites": [["Be", "8b", 0.1467, 0.343, 0.303], ["P", "8b", 0.0083, 0.9827, 0.6257], ["P", "8b", 0.1696, 0.6798, 0.0525]], "relaxed_in": "r²SCAN", "starting_structure": "a guess, made by putting other elements into another crystal's structure, and relaxing or resizing it with learned potentials"}, "values": {"has_imaginary_modes": false, "highest_frequency_cm-1": 631, "optical_frequencies_at_gamma_cm-1": [91, 92, 100, 100, 137, 137, 151, 151, 188, 215, 215, 216, 233, 235, 240, 240, 251, 262, 265, 265, 266, 266, 270, 282, 284, 315, 349, 349, 359, 414, 421, 421, 424, 444, 453, 453, 460, 463, 470, 471, 471, 476, 476, 478, 482, 525, 532, 532, 544, 545, 558, 559, 559, 567, 569, 569, 575, 575, 576, 579, 580, 611, 617, 617, 619, 621, 626, 627, 627], "highest_longitudinal_frequency_at_gamma_cm-1": 628, "frequencies_at_zone_boundary_cm-1": {"Z": [51, 51, 51, 51, 77, 77, 127, 127, 127, 127, 197, 197, 204, 204, 225, 225, 236, 236, 247, 247, 262, 262, 268, 268, 270, 270, 277, 277, 332, 332, 357, 357, 417, 417, 423, 423, 447, 447, 459, 459, 465, 465, 471, 471, 477, 477, 480, 480, 527, 527, 538, 538, 553, 553, 558, 558, 567, 567, 573, 573, 577, 577, 577, 577, 613, 613, 621, 621, 625, 625, 628, 628], "M": [112, 112, 161, 161, 170, 170, 171, 171, 189, 189, 202, 202, 211, 211, 214, 214, 229, 229, 231, 231, 234, 234, 250, 250, 301, 301, 309, 309, 327, 327, 336, 336, 414, 414, 418, 418, 427, 427, 427, 427, 466, 466, 470, 470, 478, 478, 482, 482, 540, 540, 540, 540, 565, 565, 565, 565, 576, 576, 576, 576, 582, 582, 584, 584, 605, 605, 606, 606, 631, 631, 631, 631], "A": [132, 132, 132, 132, 172, 172, 172, 172, 198, 198, 198, 198, 213, 213, 213, 213, 231, 231, 231, 231, 242, 242, 242, 242, 304, 304, 304, 304, 332, 332, 332, 332, 416, 416, 416, 416, 427, 427, 427, 427, 468, 468, 468, 468, 480, 480, 480, 480, 540, 540, 540, 540, 565, 565, 565, 565, 576, 576, 576, 576, 583, 583, 583, 583, 606, 606, 606, 606, 631, 631, 631, 631], "X": [149, 149, 153, 153, 161, 161, 169, 169, 173, 173, 188, 188, 193, 193, 221, 221, 240, 240, 255, 255, 265, 265, 267, 267, 284, 284, 297, 297, 301, 301, 321, 321, 404, 404, 418, 418, 420, 420, 433, 433, 466, 466, 476, 476, 478, 478, 482, 482, 542, 542, 547, 547, 549, 549, 553, 553, 571, 571, 578, 578, 581, 581, 584, 584, 608, 608, 612, 612, 612, 612, 614, 614], "R": [149, 149, 155, 155, 159, 159, 164, 164, 180, 180, 186, 186, 193, 193, 220, 220, 242, 242, 255, 255, 264, 264, 266, 266, 286, 286, 294, 294, 303, 303, 321, 321, 405, 405, 417, 417, 421, 421, 433, 433, 466, 466, 476, 476, 478, 478, 482, 482, 542, 542, 547, 547, 549, 549, 553, 553, 571, 571, 578, 578, 581, 581, 584, 584, 608, 608, 611, 611, 612, 612, 614, 614]}, "dispersion_cm-1": {"(ζ, 0, 0)": {"ζ = 0": [0, 0, 0, 91, 92, 100, 100, 137, 137, 151, 151, 188, 215, 215, 216, 233, 235, 240, 240, 251, 262, 265, 265, 266, 266, 270, 282, 284, 315, 349, 349, 359, 414, 421, 421, 424, 444, 453, 454, 460, 463, 470, 471, 471, 476, 476, 478, 482, 525, 532, 532, 544, 545, 558, 559, 563, 567, 569, 570, 575, 575, 576, 579, 580, 611, 617, 619, 620, 621, 626, 627, 627], "ζ = 1/4*": [88, 97, 115, 115, 128, 132, 137, 158, 163, 174, 183, 193, 208, 211, 211, 218, 236, 240, 240, 248, 253, 254, 261, 262, 274, 274, 286, 294, 320, 334, 343, 344, 408, 416, 418, 421, 433, 437, 442, 446, 467, 467, 473, 475, 475, 478, 480, 481, 530, 535, 538, 546, 546, 555, 558, 559, 571, 572, 574, 575, 575, 580, 583, 584, 610, 612, 613, 615, 617, 618, 619, 621], "ζ = 1/2": [149, 149, 153, 153, 161, 161, 169, 169, 173, 173, 188, 188, 193, 193, 221, 221, 240, 240, 255, 255, 265, 265, 267, 267, 284, 284, 297, 297, 301, 301, 321, 321, 404, 404, 418, 418, 420, 420, 433, 433, 466, 466, 476, 476, 478, 478, 482, 482, 542, 542, 547, 547, 549, 549, 553, 553, 571, 571, 578, 578, 581, 581, 584, 584, 608, 608, 612, 612, 612, 612, 614, 614]}, "(ζ, ζ, 0)": {"ζ = 0": [0, 0, 0, 91, 92, 100, 100, 137, 137, 151, 151, 188, 215, 215, 216, 233, 235, 240, 240, 251, 262, 265, 265, 266, 266, 270, 282, 284, 315, 349, 349, 359, 414, 421, 421, 424, 444, 453, 454, 460, 463, 470, 471, 471, 476, 476, 478, 482, 525, 532, 532, 544, 545, 558, 559, 563, 567, 569, 570, 575, 575, 576, 579, 580, 611, 617, 619, 620, 621, 626, 627, 627], "ζ = 1/4*": [108, 115, 127, 132, 133, 140, 151, 180, 185, 194, 196, 197, 199, 208, 218, 221, 232, 236, 239, 243, 245, 254, 262, 265, 273, 281, 281, 305, 315, 330, 337, 339, 406, 414, 415, 418, 429, 431, 439, 441, 465, 471, 471, 475, 476, 477, 480, 481, 530, 531, 548, 550, 553, 555, 561, 561, 569, 570, 574, 575, 579, 582, 583, 586, 607, 608, 609, 611, 619, 621, 621, 624], "ζ = 1/2": [112, 112, 161, 161, 170, 170, 171, 171, 189, 189, 202, 202, 211, 211, 214, 214, 229, 229, 231, 231, 234, 234, 250, 250, 301, 301, 309, 309, 327, 327, 336, 336, 414, 414, 418, 418, 427, 427, 427, 427, 466, 466, 470, 470, 478, 478, 482, 482, 540, 540, 540, 540, 565, 565, 565, 565, 576, 576, 576, 576, 582, 582, 584, 584, 605, 605, 606, 606, 631, 631, 631, 631]}, "(0, 0, ζ)": {"ζ = 0": [0, 0, 0, 91, 92, 100, 100, 137, 137, 151, 151, 188, 215, 215, 216, 233, 235, 240, 240, 251, 262, 265, 265, 266, 266, 270, 282, 284, 315, 349, 349, 359, 414, 421, 421, 424, 444, 453, 453, 461, 463, 470, 471, 471, 476, 476, 478, 482, 525, 532, 532, 544, 545, 558, 559, 559, 567, 569, 569, 575, 575, 576, 579, 580, 611, 617, 617, 621, 626, 627, 627, 628], "ζ = 1/4*": [26, 26, 39, 74, 74, 114, 114, 114, 135, 136, 181, 190, 207, 214, 221, 231, 234, 238, 243, 250, 262, 263, 266, 266, 269, 271, 277, 282, 321, 341, 354, 359, 415, 419, 423, 424, 445, 450, 456, 460, 463, 468, 470, 473, 474, 478, 478, 482, 525, 529, 535, 541, 549, 556, 558, 559, 567, 568, 570, 575, 575, 576, 579, 579, 611, 615, 620, 621, 626, 626, 627, 628], "ζ = 1/2": [51, 51, 51, 51, 77, 77, 127, 127, 127, 127, 197, 197, 204, 204, 225, 225, 236, 236, 247, 247, 262, 262, 268, 268, 270, 270, 277, 277, 332, 332, 357, 357, 417, 417, 423, 423, 447, 447, 459, 459, 465, 465, 471, 471, 477, 477, 480, 480, 527, 527, 538, 538, 553, 553, 558, 558, 567, 567, 573, 573, 577, 577, 577, 577, 613, 613, 621, 621, 625, 625, 628, 628]}}, "density_of_states": {"bin_width_cm-1": 40, "percent_of_modes": [0, 0, 2, 7, 7, 9, 10, 5, 4, 0, 10, 10, 2, 10, 13, 11]}, "mean_frequency_cm-1": 392, "mean_frequency_by_element_cm-1": {"Be": 523, "P": 327}, "debye_temperature_of_the_mean_frequency_K": 753, "widest_gap_cm-1": 45, "branch_groups": [{"branches": 32, "range_cm-1": [0, 359], "kinetic_energy_percent": {"P": 89, "Be": 11}}, {"branches": 16, "range_cm-1": [404, 482], "kinetic_energy_percent": {"P": 93}}, {"branches": 16, "range_cm-1": [525, 586], "kinetic_energy_percent": {"Be": 81, "P": 19}}, {"branches": 8, "range_cm-1": [605, 631], "kinetic_energy_percent": {"Be": 82, "P": 18}}], "zero_point_energy_meV_per_atom": 73.0, "vibrational_free_energy_meV_per_atom": {"50 K": 73, "100 K": 72, "200 K": 66, "298 K": 53, "600 K": -21, "1000 K": -174}, "vibrational_entropy_J_per_K_mol_atoms": {"50 K": 0.4, "100 K": 2.7, "200 K": 9.3, "298 K": 15.7, "600 K": 30.4, "1000 K": 42.5}, "isochoric_heat_capacity_J_per_K_mol_atoms": {"50 K": 1.4, "100 K": 5.7, "200 K": 13.7, "298 K": 18.3, "600 K": 22.9, "1000 K": 24.2}, "isochoric_specific_heat_at_298_K_J_per_g_K": 0.774, "mean_on_site_force_constant_N_per_m": {"Be": 154, "P": 232}, "rms_displacement_along_one_axis_at_298_K_Å": {"Be": 0.083, "P": 0.071}, "rms_displacement_along_one_axis_at_0_K_Å": {"Be": 0.064, "P": 0.046}, "rms_displacement_by_axis_at_298_K_Å": {"Be": {"c": 0.082, "perpendicular to c": 0.084}, "P": {"c": 0.073, "perpendicular to c": 0.07}}}, "ground_state": {"method": "r²SCAN", "program": "dft", "energy_above_hull_meV_per_atom": 22, "magnetic_order": "none"}, "notes_on_the_results": {"notes": ["The zone's boundary is listed only where a wave doubles the cell. The softest mode there has 88% of its kinetic energy on P and 12% on Be, and moves the atoms mostly perpendicular to c.", "The remaining notes are on the crystal's structure and ground state.", "The crystal lies 22 meV per atom above another structure of this formula, one from the Materials Project in space group C2/c."]}, "run_times": {"this_property": ["r²SCAN single point (24 atoms, 128 k-points): 31 s on 4 vCPUs (AMD EPYC).", "r²SCAN single point, 84 runs: from 13 s (24 atoms, 128 k-points) to 36 s (48 atoms, 64 k-points) on 16 vCPUs (AMD EPYC), summing to 35 min.", "r²SCAN DFPT permittivity and Born charges with their ground state (24 atoms, 36 k-points, further k-points of its own for the field's response): 26 s on 16 vCPUs (AMD EPYC).", "phonopy, phonon spectrum and thermal properties from given force constants (24 atoms): 4 s on 4 vCPUs (AMD EPYC).", "phonopy, phonon density of states from given force constants (24 atoms): 3 s on 4 vCPUs (AMD EPYC).", "phonopy, phonon dispersion from given force constants (24 atoms): 3 s on 4 vCPUs (AMD EPYC).", "Together these used 9.6 vCPU-hours."]}}